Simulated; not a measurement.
{"formula": "TaWCo6", "space_group": "P-6m2", "property": "magnetic ground state among collinear orders", "method": {"name": "r²SCAN", "program": "dft", "known_error": "On metals of V to Ni other than oxides and halides in our tests, it told rightly whether a magnet has a net moment or is an antiferromagnet in 82 of 96, made strong magnets' net moments 14% too large on average, and gave moments to 13 of 22 that have no magnetic order. Its competing phases and elements may have used any of our builds. Put on one zero, their energies agreed within 0.13 meV per atom in nine of ten, but about one magnetic run in fifty ended in another state."}, "notes": ["The moments are spins alone, and a site's is that within a sphere whose radius is about 0.4 of its atom's shortest bond.", "A label such as Co1 counts that element's sites, in the structure's order.", "The values with spin–orbit coupling rest on a further run, with no atom moved and the spins started along c. All the others leave it out.", "r²SCAN puts the magnetic metals Cr, Fe and Co too low in energy beside many of their compounds, so one that has been made can seem unstable, most of all where that element is among its competing phases.", "Plain r²SCAN's moments in the antiferromagnetic metals that we tested were about right where the measured ones are large, but 1 to 2 μB too high where those are about 2 μB or less. Plain r²SCAN also gives moments, small or large, to many metals that have no magnetic order."], "caution": "Some of these results are doubtful; see the notes after them.", "structure": {"cell": {"a": 5.099, "c": 4.169}, "sites": [["Ta", "1a", 0, 0, 0], ["W", "1d", "1/3", "2/3", 0.5], ["Co", "3j", 0.5039, 0.4961, 0], ["Co", "3k", 0.8262, 0.1738, 0.5]], "relaxed_in": "r²SCAN", "starting_structure": "a calculated one, made by putting other elements into a structure from the Materials Project or the Crystallography Open Database and relaxing it with the learned potential PET-OMat"}, "values": {"magnetic_order": "antiferromagnetic", "kind_of_order_is_decided_in_this_method": false, "net_moment_μB_per_formula_unit": 0.0, "site_moments_μB": {"Ta": [0.08, -0.08], "W": [0.08, -0.08], "Co1": [1.18, -1.18, 1.02, -1.02], "Co2": [1.15, -1.15, 1.05, -1.05]}, "with_spin_orbit": {"sizes_of_spin_moments_μB": {"Co": {"from": 1.01, "to": 1.18}}}, "without_it_on_the_same_k_points": {"sizes_of_spin_moments_μB": {"Co": {"from": 1.02, "to": 1.19}}}, "list_of_orders": [{"order": "the ground state's order (spins opposed in none of the Co2–Co2 pairs at 2.44 Å and 2/3 of the Co1–Co1 pairs at 2.61 Å)", "energy_meV_per_magnetic_atom": -8.3}, {"order": "parallel spins (0.3 μB on W and 0.7 μB on Co)", "energy_meV_per_magnetic_atom": 0}, {"order": "spins opposed in 2/3 of the Co2–Co2 pairs at 2.44 Å and 2/3 of the Co1–Co1 pairs at 2.61 Å", "energy_meV_per_magnetic_atom": 33}]}, "ground_state": {"method": "r²SCAN", "program": "dft", "energy_above_hull_meV_per_atom": 56}, "notes_on_the_results": {"notes": ["By their coarse meshes of k-points, the list's energies can be several meV off.", "The magnetic order is undecided, since the lowest states are too close to rank with confidence. One of them has a net moment of 2.9 μB per formula unit, and the values are for another. Spins are parallel out to 2.52 Å, and opposed in 2/3 of the Co1–Co1 pairs at 2.61 Å and in 2/3 of the Co2–Co2 pairs at 2.66 Å.", "This is the lowest state found from 38 collinear starts. The list's distances and energies, per Co, are from rougher runs with fewer k-points, on one structure close to the final one. With the two compared states relaxed and with the full k-points, this state lies 2.0 meV per Co below parallel spins.", "In its magnetic order, a distortion shifts atoms by up to 0.03 Å, which is averaged out in the structure that is given."]}}